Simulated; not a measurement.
{"formula": "K2Mg(SeO4)2·6H2O", "space_group": "P2_1/c", "property": "effective masses", "method": {"name": "r²SCAN without spin–orbit coupling or phonons, as the bare bands' conductivity masses, averaged over each edge's carriers at 300 K", "program": "The DFT code and BoltzTraP2 26.3.1", "known_error": "We have no test on bands as narrow as its holes', whose masses depend strongly on the functional, and whose real carriers often hop as small polarons, while in our tests the electrons' masses of 12 semiconductors were 8% off HSE06's."}, "notes": ["A carrier's mass is the harmonic mean over directions.", "The distance to the next band is the least at one k-point, among the states within 0.1 eV of the edge.", "A density-of-states mass gives the effective density of states at 300 K, and can lie under the conductivity mass where a band isn't parabolic.", "Values are capped at 50 mₑ. A heavier mass is only rough, and the interpolation's noise can make it far too light.", "The remaining notes are on the crystal's structure and ground state.", "The gap in r²SCAN is typically 20 to 30% too narrow, by our tests."], "caution": "Some of these results are doubtful; see the notes after them.", "values": {"electron_mass_mₑ": 0.65, "electron_masses_by_direction_mₑ": {"along a": 0.61, "normal to the ab plane": 0.66, "along b": 0.67}, "electron_density_of_states_mass_mₑ": 0.63, "effective_density_of_conduction_states_at_300_K_per_cm3": 1.3e+19, "conduction_bottom_at": "Γ", "distance_to_the_next_conduction_band_eV": 0.55, "hole_mass_mₑ": "over 50", "hole_masses_by_direction_mₑ": {"along a": "over 50", "along b": "over 50", "normal to the ab plane": "over 50"}, "hole_density_of_states_mass_mₑ": 39, "effective_density_of_valence_states_at_300_K_per_cm3": 6.2e+21, "valence_top_at": "Γ", "distance_to_the_next_valence_band_eV": 0.0}, "structure": {"cell": {"a": 6.248, "b": 12.329, "c": 9.191, "beta": 103.8}, "sites": [["K", "4e", 0.3367, 0.1626, 0.6367], ["Mg", "2a", 0, 0, 0], ["H", "4e", 0.0029, 0.1884, 0.8599], ["H", "4e", 0.0741, 0.5993, 0.7627], ["H", "4e", 0.097, 0.1224, 0.249], ["H", "4e", 0.3185, 0.0819, 0.2146], ["H", "4e", 0.338, 0.5576, 0.396], ["H", "4e", 0.3399, 0.64, 0.5268], ["Se", "4e", 0.2788, 0.6339, 0.0868], ["O", "4e", 0.0306, 0.113, 0.8345], ["O", "4e", 0.0349, 0.6746, 0.1069], ["O", "4e", 0.1684, 0.1064, 0.1675], ["O", "4e", 0.2543, 0.5714, 0.9262], ["O", "4e", 0.2899, 0.5675, 0.4893], ["O", "4e", 0.3926, 0.5499, 0.2232], ["O", "4e", 0.4457, 0.7388, 0.0951]], "relaxed_in": "r²SCAN", "starting_structure": "a measured one from the Crystallography Open Database"}, "ground_state": {"method": "r²SCAN", "program": "dft", "energy_above_hull_meV_per_atom": 0, "magnetic_order": "none"}, "notes_on_the_results": {"notes": ["Holes, whose edge lies at Γ: 75 mₑ along a, 110 along b and 190 normal to the ab plane, with a harmonic mean of 110. Their density-of-states mass, with all bands and valleys, is 39.2 mₑ. At the edge's own wavevector, the next band lies 0.01 eV lower. Among the states within 0.1 eV of the edge, that vertical distance falls to zero.", "The interpolation failed our checks on a uniform k-mesh of 90 points, so these masses are from one of 210, with any finer points near the band edges.", "A check of the slopes at some points suggests that the interpolation makes the holes about 8% too heavy."]}, "run_times": {"this_property": ["r²SCAN single point with band energies, 14 runs (62 atoms, 12 k-points): from 8 s (bands at 1 k-point) to 89 s (bands at 490 k-points) on 16 vCPUs (AMD EPYC), summing to 12 min.", "BoltzTraP2, band interpolation and Boltzmann transport (62 atoms, 16 bands, 354 irreducible k-points): 19 s on 4 vCPUs (AMD EPYC).", "BoltzTraP2, band interpolation and Boltzmann transport (62 atoms, 16 bands, 1,071 irreducible k-points): 42 s on 32 vCPUs (AMD EPYC).", "Together these used 3.6 vCPU-hours."]}}